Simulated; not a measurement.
{"formula": "Co3TeO8", "space_group": "R-3m", "property": "optical response and colour of a metal", "method": {"name": "r²SCAN+U+rVV10 (U = 2.3 eV on Co)", "program": "dft", "known_error": "In our tests on 21 metals, its reflectance near 633 nm missed the measured one by 4 percentage points in the median, but by 19 to 28 in copper, TiN and AuAl₂, and in an earlier test by 38 in VN."}, "notes": ["The spectrum is that of independent particles, without local fields or spin–orbit coupling. The free electrons' damping isn't calculated, but taken as 0.1 eV. The transitions between bands are smeared by 0.1 eV, and their lifetimes, which would smooth peaks and dips, are left out.", "A reflectance is a flat surface's at normal incidence, and the colour is that of its mirror reflection in daylight. They and ε are means over polarisations. The film is free-standing and has that mean ε, and the sunlight is AM1.5G. The sphere is far smaller than the wavelength, and a value for a range is a mean over photon energy.", "These are the figures of the magnetic order that is given, and can change much with that order. The plasma energy and colour can be far off if the moments are false. Local fields would change ε most for light polarised perpendicular to its layers.", "The remaining notes are on the crystal's structure and ground state.", "r²SCAN+U+rVV10 can choose the wrong magnetic order, or give one to a crystal that really has none."], "caution": "Some of these results are doubtful; see the notes after them.", "values": {"unscreened_plasma_energy_of_free_electrons_eV": null, "polarisation_of_plasmon_and_onset": "none, as they are those of the mean ε", "lowest_plasmon_eV": null, "interband_onset_eV": null, "reflectance_percent": {"450 nm": 23, "550 nm": 18, "633 nm": 18, "650 nm": 17}, "permittivity_at_633_nm": {"ε1": 6.0, "ε2": 0.64}, "interband_ε2": {"0.5 eV": 10, "0.75 eV": 1.6, "1 eV": 0.87, "1.25 eV": 1.2, "1.5 eV": 1.1, "2 eV": 0.68, "3 eV": 2.3, "5 eV": 5.6}, "colour_CIELAB": {"L*": 50, "a*": 2, "b*": -8, "C*": 8}, "sunlight_absorbed_by_an_opaque_piece_percent": 81, "daylight_through_a_10_nm_film_percent": 87, "width_of_hyperbolic_range_eV": 0.0, "absorption_of_a_small_sphere_in_water_um2_per_um3": {"400 to 700 nm": 1.8, "700 to 1350 nm": 1.9}, "mean_interband_ε2_from_800_to_2500_nm": 2.0}, "structure": {"cell": {"a": 5.757, "c": 13.259}, "sites": [["Co", "9d", 0.5, 0, 0.5], ["Te", "3b", 0, 0, 0.5], ["O", "6c", 0, 0, 0.231], ["O", "18h", 0.1651, 0.8349, 0.0928]], "relaxed_in": "r²SCAN+U+rVV10 (U = 2.3 eV on Co)", "starting_structure": "a calculated one from the Materials Project"}, "ground_state": {"method": "r²SCAN+U+rVV10", "program": "dft", "energy_above_hull_meV_per_atom": 144, "magnetic_order": "ferromagnetic"}, "notes_on_the_results": {"notes": ["In this method it is a semimetal, whose few free carriers depend on how the Fermi level is smeared. Their plasma energy comes out about 0.4 eV (0.4 across c and 0.0 along c), which is too rough to count as a value, and the plasmon gets none either.", "Up to 8 eV, the mean ε₂ of the transitions between bands has a local peak of 7.8 at 4.3 eV. It is already over 1 at 0.3 eV, the lowest energy that is looked at, so no onset is given. But it falls under 1 higher up. Counting only energies below 5 eV, it stays there longest from 1.57 eV, and that stretch ends at 2.79 eV.", "At 633 nm, depending on the polarisation, it reflects 20% across c and 13% along c, a contrast of 7 points.", "Between 0.5 and 5 eV, a small sphere of it in water absorbs with its most prominent peak at 0.68 eV, where its cross-section for each volume is 14 μm² per μm³ and ε is −2.2 + 3.1i for the polarisation that absorbs most. By 5 eV that cross-section has risen further, to 35. The sphere's plasmon needs ε₁ near −3.5 and a small ε₂.", "From 5.92 eV to 8 eV, the highest that is looked at, ε₁ is negative for one polarisation and positive for another, and that is the widest of several such stretches. But to count as hyperbolic it has to be larger in size than ε₂ in both, and no such range is 0.05 eV wide. Within that stretch it comes nearest at 7.52 eV, where ε is −0.84 + 2.5i across c and 1.4 + 2.7i along c.", "The remaining notes are on the crystal's structure and ground state.", "Another structure of this formula, one from the Materials Project in space group P6_3mc, lies 48 meV per atom below the crystal.", "The crystal comes out as a metal with its U, which suits insulators: a U favours moments, and an order of charges or orbitals that would open a gap can be missed."]}, "run_times": {"this_property": ["r²SCAN+U+rVV10 single point with independent-particle optics (12 atoms, 7×7×7 k-mesh, 116 bands, k·p interpolation between the k-points, spin-polarised): 32 s on 16 vCPUs (AMD EPYC)."]}}